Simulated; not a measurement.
{"formula": "KMnTc2O8", "space_group": "P-3m1", "property": "band gap", "method": {"name": "HSE06, without phonons or spin–orbit coupling", "program": "dft", "known_error": "In our tests HSE06 and r²SCAN disagreed on which magnets are half-metals, as on Co₂MnSi and Co₂FeSi, and we have no test of one spin's gap against measurement."}, "notes": ["HSE06 exaggerates a metal's splitting of the spins, and can make a half-metal of one that really has no such gap, or no moments.", "The calculation keeps the crystal's symmetry, so it could miss a gap that needs orbitals or charges to order, or atoms to pair.", "Spin–orbit coupling, which is left out, can open a gap in a partly filled 4d or 5d shell.", "The remaining notes are on the crystal's structure and ground state.", "Without a U, r²SCAN can turn an insulating oxide or halide with moments into a metal.", "r²SCAN can give a metal moments that are too large, or that the real one lacks, and can choose the wrong order."], "caution": "Some of these results are doubtful; see the notes after them.", "structure": {"cell": {"a": 5.711, "c": 7.131}, "sites": [["K", "1a", 0, 0, 0], ["Mn", "1b", 0, 0, 0.5], ["Tc", "2d", "1/3", "2/3", 0.2426], ["O", "2d", "1/3", "2/3", 0.0019], ["O", "6i", 0.1664, 0.8336, 0.323]], "relaxed_in": "r²SCAN", "starting_structure": "a calculated one from the Alexandria database"}, "values": {"band_gap_eV": 0.0, "gap_of_one_spin_eV": 2.78}, "ground_state": {"method": "r²SCAN", "program": "dft", "energy_above_hull_meV_per_atom": 115, "band_gap_eV": 0.0, "magnetic_order": "ferromagnetic", "kind_of_order_is_decided_in_this_method": false}, "notes_on_the_results": {"notes": ["It is a half-metal in HSE06: the majority spin has a gap of 2.78 eV, with the Fermi level about 2.0 eV above the gap's lower edge.", "HSE06's state is the lower of two that were found with the d or f orbitals filled differently, by 9 meV per atom.", "In r²SCAN it is a half-metal too.", "The remaining notes are on the crystal's structure and ground state.", "The magnetic order is undecided, since the lowest states are too close to rank with confidence.", "The Mn ions lie on a symmetry axis and, by a rough count from the net moment, may have their d level partly filled. Uniform strains that split it led to no clearly lower state, but no run started from a Jahn–Teller distortion that alternates from ion to ion. So r²SCAN could have missed a gap that needs such a distortion, or an order of the orbitals or charges.", "The ground state's Fermi level lies about 0.3 eV above a gap of about 0.9 eV, with 1 electron between them for every 12 atoms."]}, "run_times": {"this_property": ["HSE06 single point with band energies, 2 runs (12 atoms, 100 k-points, bands at 6 k-points, spin-polarised): 64 to 88 s each on 16 vCPUs (Intel Xeon).", "PBEsol+U single point, 4 runs (12 atoms, 18 k-points, spin-polarised): 4 to 9 s each on 4 vCPUs, summing to 26 s.", "PBEsol+U search for the lowest filling of the orbitals (12 atoms, 18 k-points, spin-polarised, light settings): 70 s on 4 vCPUs (Intel Xeon).", "Together these used 47 vCPU-minutes."]}}